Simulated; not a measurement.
{"formula": "Hf4CoP", "space_group": "P4/mcc", "property": "surface energy and work function", "of": {"face": "(1 0 0)", "termination": "half a plane of P, with Hf at 1.08 Å beneath it as cut"}, "method": {"name": "r²SCAN on a slab", "program": "dft", "known_error": "In our r²SCAN tests, work functions were 0.2 eV too low on average and up to 0.7 (37 faces of 16 crystals), and five elements' mean surface energies within 21% of measurement; compounds' are untested."}, "notes": ["The surface stress is rough: in our test on one face of a metal, it went from 0.8 to 1.9 N/m with the mesh and the thickness.", "The cut leaves half of one plane on each side, and a face that ends in a whole plane can have very different values.", "The cut breaks 29.6 Hf–Hf (2.93 to 3.44 Å), 23.6 Hf–P (2.76 Å) and 5.9 P–P (2.68 Å) bonds per nm², for the two new faces together.", "The slab is bare and stoichiometric. A learned potential (PET-OMat) chose its cut and starting positions, from which r²SCAN relaxed it. A reconstruction may have been missed, and no other thickness was tried.", "The values leave out spin–orbit coupling.", "The remaining notes are on the crystal's structure and ground state.", "r²SCAN puts the magnetic metals Cr, Fe and Co too low in energy beside many of their compounds, so one that has been made can seem unstable, most of all where that element is among its competing phases."], "structure": {"cell": {"a": 6.318, "c": 5.356}, "sites": [["Hf", "8m", 0.1577, 0.3296, 0], ["Co", "2a", 0, 0, 0.25], ["P", "2c", 0.5, 0.5, 0.25]], "relaxed_in": "r²SCAN", "starting_structure": "a calculated one from the Materials Project", "slab": {"atoms": 48, "thickness_A": 12.6, "surface_cell": {"a": 5.36, "b": 12.64, "gamma": 90.0}}}, "values": {"surface_energy_J_per_m2": 1.73, "work_function_eV": 3.93, "tensile_surface_stress_averaged_over_directions_N_per_m": -0.2, "outer_atoms_move_out_from_slab_middle_A": {"P": -0.27}}, "ground_state": {"method": "r²SCAN", "program": "dft", "energy_above_hull_meV_per_atom": 101, "magnetic_order": "none"}, "notes_on_the_results": {"notes": ["Another cut of this face gives 1.97 J/m², as the mean of its two sides."]}, "run_times": {"this_property": ["The learned potential PET-OMat, first guess at the structure, which DFT may not use (12 atoms): 10 s on 4 vCPUs (AMD EPYC).", "The learned potential PET-OMat, screening and relaxations of candidate slabs, 3 runs (at most 112 atoms): from 52 s (1 face) to 3.7 min (13 faces) on 16 vCPUs (AMD EPYC), summing to 5.8 min.", "r²SCAN relaxation in a fixed cell, 5 runs (cell with vacuum): from 59 s (24 atoms, 36 k-points, 6 steps) to 2.7 min (48 atoms, 18 k-points, 7 steps) on 16 vCPUs, summing to 7.9 min.", "r²SCAN single point, 10 runs: from 18 s (12 atoms, 1,053 k-points) to 2.7 min (48 atoms, 55 k-points, cell with vacuum) on 16 vCPUs, summing to 12 min.", "Together these used 7.0 vCPU-hours.", "These runs were for 5 cuts of its faces together."]}}